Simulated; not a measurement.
{"formula": "Pt2GeBi3", "space_group": "Pm", "property": "optical response and colour of a metal", "method": {"name": "r²SCAN+rVV10", "program": "dft", "known_error": "In our tests on 21 metals, its reflectance near 633 nm missed the measured one by 4 percentage points in the median, but by 19 to 28 in copper, TiN and AuAl₂, and in an earlier test by 38 in VN."}, "notes": ["The spectrum is that of independent particles, without local fields or spin–orbit coupling. The free electrons' damping isn't calculated, but taken as 0.1 eV. The transitions between bands are smeared by 0.1 eV, and their lifetimes, which would smooth peaks and dips, are left out.", "A reflectance is a flat surface's at normal incidence, and the colour is that of its mirror reflection in daylight. They and ε are means over polarisations. The film is free-standing and has that mean ε, and the sunlight is AM1.5G. The sphere is far smaller than the wavelength, and a value for a range is a mean over photon energy.", "The lowest plasmon is taken as the first energy at which ε₁ rises through zero with an ε₂ under 2, or under 5 if that zero is sharp. The strongest peak of energy loss can lie far higher. Over 8 eV ε₁ often grazes zero, so the plasmon can be many eV wide, and another zero could have counted. Its energy hasn't been tested against measurement."], "structure": {"cell": {"a": 5.473, "b": 3.971, "c": 6.701, "beta": 92.24}, "sites": [["Pt", "1a", 0, 0, 0], ["Pt", "1b", 0.4569, 0.5, 0.4693], ["Ge", "1a", 0.2035, 0, 0.3419], ["Bi", "1a", 0.794, 0, 0.6033], ["Bi", "1b", 0.2763, 0.5, 0.8394], ["Bi", "1b", 0.704, 0.5, 0.1268]], "relaxed_in": "r²SCAN+rVV10", "starting_structure": "a calculated one, made by putting other elements into a structure from the Materials Project or the Crystallography Open Database and relaxing it with the learned potential PET-OMat"}, "values": {"unscreened_plasma_energy_of_free_electrons_eV": 4.49, "least_unscreened_plasma_energy_over_polarisations_eV": 3.55, "polarisation_of_plasmon_and_onset": "in the direction in which the crystal conducts best", "lowest_plasmon_eV": 16.26, "interband_onset_eV": null, "reflectance_percent": {"450 nm": 63, "550 nm": 62, "633 nm": 60, "650 nm": 61}, "permittivity_at_633_nm": {"ε1": 0.19, "ε2": 30}, "interband_ε2": {"0.5 eV": 37, "0.75 eV": 32, "1 eV": 32, "1.25 eV": 36, "1.5 eV": 34, "2 eV": 30, "3 eV": 17, "5 eV": 7.2}, "colour_CIELAB": {"L*": 82, "a*": 0, "b*": -1, "C*": 1}, "sunlight_absorbed_by_an_opaque_piece_percent": 38, "daylight_through_a_10_nm_film_percent": 15, "width_of_hyperbolic_range_eV": 0.0, "absorption_of_a_small_sphere_in_water_um2_per_um3": {"400 to 700 nm": 11, "700 to 1350 nm": 3.8}, "mean_interband_ε2_from_800_to_2500_nm": 33}, "ground_state": {"method": "r²SCAN+rVV10", "program": "dft", "energy_above_hull_meV_per_atom": 50, "magnetic_order": "none"}, "notes_on_the_results": {"notes": ["The free electrons' plasma energy is 4.49 eV (5.0 along b, 4.7 along a and 3.5 perpendicular to the ab plane). The plasmon is given for light polarised in the direction in which the crystal conducts best. That polarisation's ε₁ first rises through zero at 0.83 eV, but with an ε₂ of 27 that is too damped to count as a plasmon. The lowest zero that is sharp, or has little loss, is the plasmon at 16.26 eV.", "For light polarised in the direction in which the crystal conducts best, the ε₂ of the transitions between bands is already over 1 at 0.3 eV, the lowest energy that is looked at, so no onset is given. A clear window, in which it stays under 1 just above the plasmon, is looked for only where the plasmon lies under 5 eV.", "At 633 nm, by axis, ε is −4.8 + 27i along b, 1.3 + 30i at 31° from a and 4.1 + 34i at 33° from c. Depending on the polarisation, the reflectance runs from 57 to 62%, a contrast of 4 points by the unrounded values.", "The absorption of a small sphere of it in water has no strong, clear peak between 0.5 and 5 eV, but rises to 76 μm² per μm³ by 5 eV. The sphere's plasmon needs ε₁ near −3.5 and a small ε₂.", "From 1.59 eV to 2.18 eV, ε₁ is negative for one polarisation and positive for another, and that is the widest of several such stretches. But to count as hyperbolic it has to be larger in size than ε₂ in both, and no such range is 0.05 eV wide. Within that stretch it comes nearest at 1.86 eV, where ε is −5.2 + 30i along b and 6.6 + 37i at 13° from c."]}, "run_times": {"this_property": ["r²SCAN+rVV10 single point with independent-particle optics (6 atoms, 420 k-points, 210-point k-mesh for the optics, 101 bands, k·p interpolation between the k-points): 91 s on 4 vCPUs (AMD EPYC)."]}}